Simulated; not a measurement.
{"formula": "WNi5Ir6", "space_group": "Immm", "property": "plasma frequency and Fermi velocity", "method": {"name": "r²SCAN", "program": "The DFT code and BoltzTraP2 26.3.1", "known_error": "In our tests on 28 metals, its plasma frequencies missed the measured ones by 13% in the median and were mostly too high, most of all in the magnets Fe and FeSn, at 1.7 and 2.6 times the measured."}, "notes": ["BoltzTraP2 interpolated the bands from 4246 irreducible k-points. The sums over the Fermi surface are at 300 K, without spin–orbit coupling. The plasma frequency is Drude's, unscreened. All electrons are taken to have one mean free path λ, which isn't calculated. Correlations that make electrons heavier are left out.", "These are the figures of the magnetic order that is given, and can change much with that order.", "The remaining notes are on the crystal's structure and ground state.", "r²SCAN can give a metal moments that are too large, or that the real one lacks, and can choose the wrong order."], "caution": "The crystal's structure or ground state is in some doubt; see the notes after the results.", "structure": {"cell": {"a": 3.809, "b": 7.124, "c": 11.405}, "sites": [["W", "2a", 0, 0, 0], ["Ni", "2d", 0.5, 0, 0.5], ["Ni", "4i", 0, 0, 0.3326], ["Ni", "4j", 0.5, 0, 0.1597], ["Ir", "4h", 0, 0.2422, 0.5], ["Ir", "8l", 0, 0.2525, 0.1688]], "relaxed_in": "r²SCAN", "starting_structure": "a calculated one from the Alexandria database"}, "values": {"plasma_frequency_eV": 4.15, "rms_fermi_velocity_1e5_m_per_s": 3.2, "resistivity_times_mean_free_path_1e-16_ohm_m2": 9.92, "lowest_plasma_frequency_eV": 3.83, "highest_plasma_frequency_eV": 4.47, "resistivity_times_mean_free_path_along_best_axis_1e-16_ohm_m2": 8.52, "resistivity_times_mean_free_path_along_worst_axis_1e-16_ohm_m2": 11.7, "spin_polarisation_of_current_percent": -7}, "ground_state": {"method": "r²SCAN", "program": "dft", "energy_above_hull_meV_per_atom": 79, "magnetic_order": "ferrimagnetic", "kind_of_order_is_decided_in_this_method": false}, "notes_on_the_results": {"notes": ["The plasma frequency is 4.47 eV along a, 4.12 along b and 3.83 along c, with a root mean square of 4.15.", "The resistivity times λ is 8.52 × 10⁻¹⁶ Ω m² along a, 10.0 along b and 11.7 along c, with a harmonic mean of 9.92.", "The mean plasma frequency is 2.83 eV for the majority spin and 3.03 eV for the minority spin, which add in squares. In these sums the two spins have 0.35 and 0.48 states per eV and atom, with root-mean-square velocities of 3.35 and 3.08 × 10⁵ m/s. With one relaxation time, the current's spin polarisation is 7%, in favour of the minority spin.", "The remaining notes are on the crystal's structure and ground state.", "The magnetic order is undecided, since the lowest states are too close to rank with confidence."]}, "run_times": {"this_property": ["r²SCAN single point with band energies, 23 runs (12 atoms, 540 k-points, spin-polarised): from 20 s (bands at 221 k-points) to 2.3 min (bands at 386 k-points) on 16 vCPUs, summing to 23 min.", "BoltzTraP2, band interpolation and Boltzmann transport, 4 runs (12 atoms): from 8 s (25 bands, 98 irreducible k-points) to 18 s (25 bands, 1,513 irreducible k-points) on 4 vCPUs (Intel Xeon), summing to 43 s.", "BoltzTraP2, band interpolation and Boltzmann transport (12 atoms, 25 bands, 4,246 irreducible k-points): 66 s on 32 vCPUs (AMD EPYC).", "Together these used 6.7 vCPU-hours."]}}